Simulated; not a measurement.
{"formula": "Ga2V4O9", "space_group": "C2/c", "property": "vacancy", "of": {"defect": "V vacancy", "charge": 0}, "method": {"name": "r²SCAN+U (U = 1 eV on V) supercell, relaxed in a fixed cell", "program": "dft", "known_error": ""}, "notes": ["Only the neutral defect was calculated, though in a crystal with a gap a charged one may cost less.", "An element's sites are numbered in the order in which the structure lists them.", "The remaining notes are on the crystal's structure and ground state.", "In our tests on oxides, the gap in r²SCAN with a U missed measured ones by 0.5 eV on average, and was about as often too wide as too narrow.", "r²SCAN+U can choose the wrong magnetic order, or give one to a crystal that really has none.", "With a U, an order of the d orbitals can distort a crystal far more than it really does."], "structure": {"cell": {"a": 8.75, "b": 5.021, "c": 13.68, "beta": 90.66}, "sites": [["Ga", "8f", 0.0005, 0.0048, 0.1468], ["V", "8f", 0.1652, 0.4918, 0.8135], ["V", "8f", 0.1646, 0.4995, 0.517], ["O", "4e", 0, 0.3004, 0.25], ["O", "8f", 0.0105, 0.3384, 0.9156], ["O", "8f", 0.1514, 0.1473, 0.7529], ["O", "8f", 0.1656, 0.2014, 0.4157], ["O", "8f", 0.179, 0.1506, 0.0842]], "relaxed_in": "r²SCAN+U (U = 1 eV on V)", "starting_structure": "a calculated one from the Alexandria database"}, "values": {"formation_energy_with_its_atom_put_in_its_element_eV": null, "element_as": null, "change_of_net_moment_muB": null}, "ground_state": {"method": "r²SCAN+U", "program": "dft", "energy_above_hull_meV_per_atom": 34, "magnetic_order": "antiferromagnetic"}, "notes_on_the_results": {"notes": ["Its energy isn't settled. It changes how the orbitals are filled over 5.0 Å away, so the supercell has left the crystal's state. In a supercell of 120 atoms that repeats every 10.0 Å, the calculation gave 3.86 eV for the vacancy on V1, against V's fitted energy. The cell's net moment changed by 5.00 μB. A lone vacancy's energy in this crystal may be very different, so nothing here counts as a value. A learned potential (PET-OMat) gave DFT its first guess. Five further starting structures for DFT, on one of the sites, had a new bond or two between the vacancy's anions, or one anion moved into the empty site. Those gave no clearly lower form.", "The remaining notes are on the crystal's structure and ground state.", "The crystal's relaxation began in space group P-3c1 with 30 atoms in the primitive cell, and didn't keep that symmetry.", "Against the structure on which the magnetic orders were first compared, the lowest one's relaxation shifts atoms by up to 0.05 Å."]}, "run_times": {"this_property": ["The learned potential PET-OMat, relaxations of a supercell with a vacancy (119 atoms, 2 defect positions): 1.9 min on 16 vCPUs (AMD EPYC).", "r²SCAN+U relaxation in a fixed cell, 26 runs (9 k-points, spin-polarised): from 10 min (120 atoms, 7 steps) to 70 min (119 atoms, 53 steps) on 16 vCPUs, summing to 14 h.", "r²SCAN+U single point, 4 runs (spin-polarised): from 19 s (60 atoms, 18 k-points) to 12 min (119 atoms, 36 k-points) on 16 vCPUs (Intel Xeon), summing to 23 min.", "Together these used 225 vCPU-hours.", "Its runs, timed or not, include those on the perfect crystal, but not any shared ones behind its element's energy."]}}